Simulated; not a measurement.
{"formula": "BaCu4S3", "space_group": "Cmcm", "property": "orbital make-up of the electronic states", "method": {"name": "r²SCAN, with Löwdin's projections of the states", "program": "our DFT code", "known_error": "In our tests on 61 crystals, our DFT code and VASP agreed within 0.05 eV on a centre and 1 point on a share nine times in ten, but another choice of orbitals often changes a share by 10 to 60% of itself, and typically moves a centre by 0.1 eV, or by 0.3 for an early metal's d and 0.7 for a metal's p."}, "notes": ["Our DFT code projects the states on free atoms' orbitals, made orthogonal by Löwdin's method, and our own script averages over energy, so counts and shares are approximate.", "A shell's centre is the mean energy of the middle 80% of its filled states, over all its element's atoms, and its marks are the means around their 10% and 90% points. Its count includes its share of the bonds, so a formally empty shell has one too.", "Energies are from the valence-band top, and states are counted down to −12 eV, or −17 for Ba 5p and S 3p. A shell may have gaps between its marks, so its centre is a mean and needn't be a level. Weight in a distant band can pull a mark far out, and the centre too.", "The shares of the highest filled and the lowest empty state are means over any states that are degenerate with them. Those within 0.3 eV can differ, since a flatter band nearby can outweigh that state.", "The rest of the states lies in shells that aren't named, such as most elements' outer s, or in no orbital, as between the atoms. Most metals' empty p shells aren't projected on, so their neighbours' counts and shares take in part of that weight.", "The empty d shell of Ba is projected on for the shares, and not for the counts.", "The d shell of Ba is wide enough to take in part of the neighbours' states, so its weight in the filled states can be too high.", "These states are calculated without spin–orbit coupling, which would split Ba 5p.", "The remaining notes are on the crystal's structure and ground state.", "r²SCAN puts Cu's and Ag's filled d levels too high, so such a compound's gap is typically 0.6 to 1.1 eV too narrow, and can close."], "structure": {"cell": {"a": 3.93, "b": 14.476, "c": 10.099}, "sites": [["Ba", "4c", 0, 0.2544, 0.25], ["Cu", "8f", 0, 0.092, 0.5218], ["Cu", "8f", 0, 0.5026, 0.1267], ["S", "4c", 0, 0.9422, 0.25], ["S", "8f", 0, 0.3504, 0.5513]], "relaxed_in": "r²SCAN", "starting_structure": "a measured one from the Crystallography Open Database"}, "values": {"filled_shells": {"Ba 5p": {"electrons_per_atom": 6.0, "centre_eV": -13.63, "lower_mark_eV": -14.7, "upper_mark_eV": -13.0}, "Cu 3d": {"electrons_per_atom": 9.8, "centre_eV": -2.73, "lower_mark_eV": -4.5, "upper_mark_eV": -1.4}, "S 3p": {"electrons_per_atom": 5.1, "centre_eV": -4.17, "lower_mark_eV": -6.4, "upper_mark_eV": -1.1}}, "shares_within_0.3_eV_of_the_valence_band_top_percent": {"S 3p": 49, "Cu 3d": 47, "Ba 5d": 1, "the rest": 3}, "shares_within_0.3_eV_of_the_conduction_band_bottom_percent": {"Ba 5d": 42, "S 3p": 14, "Cu 3d": 7, "the rest": 37}, "shares_of_the_highest_filled_state_percent": {"S 3p": 54, "Cu 3d": 45, "the rest": 1}, "shares_of_the_lowest_empty_state_percent": {"Ba 5d": 49, "S 3p": 10, "Cu 3d": 4, "the rest": 37}}, "ground_state": {"method": "r²SCAN", "program": "our DFT code", "energy_above_hull_meV_per_atom": 9, "magnetic_order": "none"}, "notes_on_the_results": {"notes": ["The highest energy at which Ba 5p holds most of the states is −12.77 eV, and the next band begins 5.60 eV above that."]}, "run_times": {"this_property": ["Our DFT code, r²SCAN single point with density of states, 2 runs (16 atoms, 192 k-points, 1,350-point k-mesh for the density of states): 45 to 53 s each on 16 vCPUs (AMD EPYC).", "Of these, the runs added for the analysis of the shells (methods run: r²SCAN) used 14 vCPU-minutes.", "Of these, the runs added for the analysis of the band edges (methods run: r²SCAN) used 12 vCPU-minutes.", "A calculation may also rest on runs that weren't added for it."]}}